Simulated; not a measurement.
{"formula": "Zr3C2", "space_group": "P-3m1", "property": "relaxed structure and formation energy", "method": {"name": "r²SCAN", "program": "dft", "known_error": "On alloys and other crystals with few anions or none in our tests, it missed measured formation enthalpies by 0.05 eV per atom and volumes by 1.5% on average. Its competing phases and elements may have used any of our builds. Put on one zero, their energies agreed within 0.13 meV per atom in nine of ten, but about one magnetic run in fifty ended in another state."}, "notes": ["A learned potential took the relaxation's first steps, and DFT finished it. No distortion of lower symmetry was looked for, except any that an order of spins or orbitals brings, so the crystal may be unstable against one.", "The hull is built from a list of measured and predicted phases of these elements, in the same method. Most of those were relaxed by a learned potential and then loosely by DFT, which in a few left the potential's cell as it was.", "In our tests the cohesive energies of 22 transition metals missed by 0.4 eV per atom on average, and a compound carries its elements' errors in proportion.", "The states at the Fermi level are averaged over about 0.1 eV.", "A label such as Zr1 counts that element's sites, in the structure's order.", "The formation energy is relative to ω-Zr (lower in r²SCAN than its usual form) and graphite."], "caution": "Some of these results are doubtful; see the notes after them.", "structure": {"cell": {"a": 3.347, "c": 8.12}, "sites": [["Zr", "1a", 0, 0, 0], ["Zr", "2d", "1/3", "2/3", 0.3177], ["C", "2d", "1/3", "2/3", 0.8263]], "relaxed_in": "r²SCAN", "before_relaxation": {"source": "a calculated one from the Alexandria database", "space_group": "P-3m1", "cell": {"a": 3.361, "c": 8.107}, "sites": [["Zr", "1a", 0, 0, 0], ["Zr", "2d", "1/3", "2/3", 0.3187], ["C", "2d", "1/3", "2/3", 0.8257]]}}, "values": {"formation_energy_eV_per_atom": -0.846, "energy_above_hull_meV_per_atom": 39, "cohesive_energy_eV_per_atom": 7.31, "band_gap_eV": 0.0, "states_at_fermi_level_per_eV_per_atom": 0.38, "unenhanced_sommerfeld_coefficient_mJ_per_K2_per_mol_of_atoms": 0.89, "density_g_per_cm3": 6.28, "volume_Å3_per_atom": 15.75, "magnetic_order": "antiferromagnetic", "kind_of_order_is_decided_in_this_method": true, "net_moment_μB_per_formula_unit": 0.0, "dimensions_of_bonding": 3, "is_polar": false, "nearest_neighbours_Å": {"Zr–C": 2.26}, "neighbours": {"Zr1": "6 C at 2.39 Å and 12 Zr (6 at 3.22 and 6 at 3.35 Å) [ZrC₆ octahedron]", "Zr2": "3 C at 2.26 Å and 12 Zr (3 at 3.22, 6 at 3.35 and 3 at 3.53 Å)", "C": "6 Zr (3 at 2.26 and 3 at 2.39 Å)"}, "lowest_mixture_of_other_formulas": [{"formula": "Zr6C5", "space_group": "C2/m", "share_of_atoms": 0.55, "formation_energy_eV_per_atom": -0.975, "structure_is_from": "Alexandria"}, {"formula": "Zr2C", "space_group": "Fd-3m", "share_of_atoms": 0.45, "formation_energy_eV_per_atom": -0.741, "structure_is_by_analogy": true}], "energy_above_that_mixture_meV_per_atom": 24}, "notes_on_the_results": {"notes": ["Through its 6 C, Zr1 shares edges with 12 Zr, and corners with 6 Zr (Zr–C–Zr 175°). Through its 3 C, Zr2 shares edges with 3 Zr, and corners with 9 Zr (Zr–C–Zr 96 to 175°).", "The crystal lies 39 meV per atom above another structure of this formula, one from OQMD in space group Fddd. That structure has a formation energy of −0.885 eV per atom and 15.7 Å³ per atom, and is listed with 20 atoms in its primitive cell. On its own mesh of k-points, that structure's gap is zero in r²SCAN.", "Only some starts reach its moments, and DFT often gives such a metal moments that the real one lacks, so this one's may not be real."]}, "run_times": {"relaxation_and_ground_state": ["The learned potential PET-MAD, first guess at the structure, which DFT may not use (5 atoms): 10 s on 4 vCPUs (Intel Xeon).", "r²SCAN single point, 10 runs: from 8 s (5 atoms, 576 k-points, light settings) to 32 s (5 atoms, 1,125 k-points, spin-polarised) on 4 vCPUs (AMD EPYC), summing to 2.6 min.", "r²SCAN single point, 2 runs (10 atoms, 288 k-points, spin-polarised, light settings): 11 to 14 s each on 16 vCPUs (AMD EPYC).", "r²SCAN relaxation (5 atoms, 605 k-points, 7 steps): 15 s on 4 vCPUs (AMD EPYC).", "r²SCAN relaxation (5 atoms, 1,125 k-points, spin-polarised, 5 steps): 17 s on 16 vCPUs (AMD EPYC).", "r²SCAN single point with band energies (5 atoms, 1,125 k-points, bands at 323 k-points, spin-polarised): 15 s on 16 vCPUs (AMD EPYC).", "Together these used 27 vCPU-minutes."]}}